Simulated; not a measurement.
{"formula": "InMoOF2", "space_group": "P4/mmm", "property": "barrier to an ion's migration", "of": {"ion": "F", "charge": -1, "mechanism": "interstitial", "path": "the easiest"}, "method": {"name": "a search for hops in the learned potential PET-OMat, which gave no path to be calculated in r²SCAN+U (U = 2.7 eV on Mo)", "program": "UPET 0.3.1 and ASE 3.30", "known_error": "For insulators' own interstitials we have compared only four barriers with measurements, and plain r²SCAN was 0.2 to 0.4 eV too low for F in three fluorites, and 0.06 for Ag in AgBr; none of those tests was on a magnet."}, "notes": ["Within one search, any second potential only recalculates the energies, with no atom moved, and its figures aren't given here.", "The remaining notes are on the crystal's structure and ground state.", "The gap in r²SCAN+U may be too narrow, but a U on Mo or W can also open a gap in a crystal that is really a metal.", "r²SCAN+U can choose the wrong magnetic order, or give one to a crystal that really has none."], "caution": "Some of these results are doubtful; see the notes after them.", "structure": {"cell": {"a": 4.263, "c": 4.103}, "sites": [["In", "1a", 0, 0, 0], ["Mo", "1d", 0.5, 0.5, 0.5], ["O", "1c", 0.5, 0.5, 0], ["F", "2e", 0, 0.5, 0.5]], "relaxed_in": "r²SCAN+U (U = 2.7 eV on Mo)", "starting_structure": "a calculated one from the Alexandria database"}, "values": {"barrier_eV": null}, "ground_state": {"method": "r²SCAN+U", "program": "dft", "energy_above_hull_meV_per_atom": 251, "magnetic_order": "antiferromagnetic"}, "notes_on_the_results": {"notes": ["No barrier is given, since the perfect crystal is unstable in the learned potential PET-OMat: relaxed from small random shifts, its atoms end up to 0.5 Å from their sites, and its energy falls by 50 meV per atom, which is too far for the search to follow hops between those sites. That rests on structures that the potential relaxed and DFT didn't.", "The remaining notes are on the crystal's structure and ground state.", "The lowest calculated mixture of competing phases rests on the fitted energy of Mo, with which that metal's compounds are usually off by 0.1 eV for each of its atoms, and seldom by over 0.3. Alloys and other metal-rich compounds of Mo are left out in r²SCAN+U, and one of them might lower the mixture."]}, "run_times": {"this_property": ["The learned potential PET-OMat, relaxations and nudged elastic bands for an interstitial's hops, unfinished (81 atoms): 35 s on 16 vCPUs (AMD EPYC)."]}}